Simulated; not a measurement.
{"property": "core-level binding energies and their shifts (XPS)", "surface": "bare C54-TiSi₂(001)", "species": "CH3 (methyl radical), adsorbed whole. Its C is bonded to 1 Si of the surface.", "structure_from": "r²SCAN+rVV10 in our DFT code relaxed it, after a search with a learned potential. It's the lowest structure found in which the adsorbate stays whole, and its reactions, which may lead lower, weren't searched for. In that functional it lies at -2.20 eV from the clean slab and the free adsorbate.", "series": ["Core levels after adsorption of CHx on bare C54-TiSi₂(001), changing the number of H", "Core levels after adsorption of the radicals CH3, NH2, OH and F on bare C54-TiSi₂(001), changing the element", "Core levels after adsorption of CH3 on bare silicides and aluminides, changing the compound"], "slab": "The slab was cut from the bulk crystal, with 4 atomic layers. The lowest 2 are held at the bulk's places. Here its cell has 32 Ti, 64 Si, C and 3 H in all, on 1.57 nm², which makes 0.64 of the added species per nm². This four-layer slab takes a slight (2×1) distortion, which is calculated and not a measured one. The clean face is metastable, as a rearranged form of a slab of 96 atoms lies about 1.1 eV lower in r²SCAN+rVV10.", "definition": "A binding energy is the energy that takes one electron out of that atom's core shell, with the other electrons relaxed and the nuclei held, as in the main line of an X-ray photoelectron spectrum (XPS). It counts from the Fermi level. For a shift from a gas, the clean face's work function is added. A shift is this line less the other, so that a positive one is a higher binding energy. Its initial-state part is the change in the depth of the shell's Kohn–Sham level without a hole, and its final-state part is the rest, which is negative where the hole is better screened. Satellites, multiplets and vibrations are left out.", "method": "Plane-wave PAW DFT in VASP 6.6.1, in r²SCAN, RPBE and PBEsol, all on that one structure, with a cutoff of 450 eV, real-space projectors, Gaussian smearing of 0.15 eV, a Γ-centred 3×3 mesh, and the Coulomb kernel cut off across the vacuum. The PAW files are Ti_sv, Si_GW, C and H. Each energy is the difference of two self-consistent total energies, with and without the hole (ΔSCF). The hole is spherical and has no spin, and the rest of the core is frozen. The runs have no spin. The electron goes to the Fermi level. Our own classical correction, for a charge and its mirror image with the calculated dipole, takes out the repulsion of the hole's periodic images. Charges are Bader's, from critic2, and count the hole's own. They're only a rough guide to a shift, since a hole makes its atom's basin swell, and the border between two atoms of one element moves easily. So a species' gain of Bader electrons overstates what the hole draws from the slab, most of all where its atom is bonded to the surface. A bond here is a distance within about 0.4 Å of the sum of two covalent radii.", "scale": "The calculation gives only differences, so each functional is made to match one measured line of each element, which no shift depends on: C 1s at 290.84 eV in CH4 gas (as given by Wang and Chong, 2025); Si 2p3/2 at 107.1 eV in SiH4 gas (our estimate from the 107.3 eV that Ozaki et al., 2016 give for Si 2p, which we take for the doublet's centre); Ti 2p3/2 at 453.8 eV from the Fermi level in titanium (as given by the X-Ray Data Booklet).", "known_errors": "Our lab check was on faces of metals, clean and with atoms or small molecules. r²SCAN missed 19 measured shifts of the substrate's own top atoms by 0.07 eV on average, or 20% of their mean size (RPBE by 0.06 eV and PBEsol by 0.06 eV), and by 0.1 at most, and had the right sign in 15 of the 15 of 0.2 eV or more. It missed 34 binding energies by 0.20 eV on average, or 0.05% (RPBE by 0.26 eV and PBEsol by 0.27 eV), and by 0.7 at most. In a change of those from one species or surface to another it missed by 0.29 eV, or 23% of the changes' mean size. That met our own marks. It had no case like this one, with such a species on this sort of substrate, so these values' errors may be larger. The scale of Ti is set in a metallic crystal, and carries over to other materials less well. On such scales r²SCAN's binding energies of gases were off from measurements by -0.1 to +0.1 eV for Sn, -1.2 to -0.3 eV for Ti, -1.1 to -0.3 eV for Cr, +0.3 to +0.4 eV for Fe and +0.2 to +0.9 eV for Co (at most 0.3%), and no other element was tested. A distance between such a line and another element's has that error too, and shifts between like compounds should be surer. On the molecules by which we chose the PAW files, r²SCAN's shifts differed on average from those of all-electron PySCF, whose whole core relaxes, by 0.05 eV for C (1%; 10 molecules; 0.03 eV in the final-state part alone), 0.18 eV for Si (7%; 6 molecules; 0.11 eV in the final-state part alone) and 0.09 eV for Ti (3%; 3 molecules; 0.10 eV in the final-state part alone). In tests on Al, Cu or Ru, a line moved by 0.02 eV on average and 0.07 at most with the holes twice as far apart, at the same coverage (6 holes, in PBEsol); by 0.01 eV on average and 0.02 at most with a finer k-mesh (6 holes, in PBEsol); by 0.04 eV on average and 0.14 at most with a cutoff of 600 eV and exact projectors (6 holes, in r²SCAN). At the top of a tall species the holes' distance moved one by 0.11 eV. No thicker slab of a metal was tested. No shift of a surface species from a free molecule was checked against measurements, and such a one also has the error of the face's vacuum level. The lines are for this coverage, and include the field of the species in the other cells. In three PBEsol tests outside metals, a quarter of the coverage moved a line by 0.14 to 0.37 eV, or 14 to 27% of the species' change to the vacuum level. A line also depends on its structure: bonds 0.02 Å shorter moved one molecule's Hf 4f by 0.22 eV.", "substrate": {"about": "Its own lines are of a hole in a supercell of 108 atoms of the bulk crystal, at the slab's calculated lattice. The scales' crystals have lattices of their own, so even a pure metal's line can differ a little from the one that sets its scale.", "binding_energy_eV": {"Ti 2p3/2": {"r²SCAN": 453.35, "RPBE": 453.39, "PBEsol": 453.36}, "Si 2p3/2": {"r²SCAN": 98.97, "RPBE": 99.08, "PBEsol": 99.16}}, "clean_face's_work_function_eV": {"r²SCAN": 3.76, "RPBE": 3.66, "PBEsol": 3.84}, "work_function_with_the_species_in_r²SCAN_eV": 3.67}, "lines": [{"line": "C 1s", "atom": "C1", "which_is": "C in CH3, bonded to 3 H, and to Si of the surface", "atoms_like_it_with_itself": 1, "bond_lengths_ang": {"H": [1.09, 1.09, 1.12], "surface Si": [1.95]}, "height_over_the_clean_face's_outermost_heavy_atom_ang": 1.9, "binding_energy_eV": {"r²SCAN": 284.32, "RPBE": 284.32, "PBEsol": 284.34}, "shifts": [{"from": "free CH4's C bonded to 4 H", "eV": {"r²SCAN": -2.76, "RPBE": -2.86, "PBEsol": -2.65}, "initial-state_part_in_r²SCAN_eV": 0.89, "final-state_part_in_r²SCAN_eV": -3.65}], "in_r²SCAN": {"bader_charge_without_and_with_the_hole_e": [-0.68, -1.36], "species'_gain_of_bader_electrons_with_the_hole": 0.41, "correction_for_the_hole's_images_already_included_eV": -0.01}}, {"line": "Si 2p3/2", "atom": "Si2", "which_is": "surface Si bonded to 2 Si and 4 Ti, and to C of the species", "atoms_like_it_with_itself": 1, "bond_lengths_ang": {"Si": [2.51, 2.59], "Ti": [2.65, 2.71, 2.72, 3.02], "species C": [1.95]}, "height_over_the_clean_face's_outermost_heavy_atom_ang": 0.2, "binding_energy_eV": {"r²SCAN": 99.4, "RPBE": 99.47, "PBEsol": 99.56}, "shifts": [{"from": "the substrate's own line", "eV": {"r²SCAN": 0.42, "RPBE": 0.4, "PBEsol": 0.4}, "initial-state_part_in_r²SCAN_eV": 0.4, "final-state_part_in_r²SCAN_eV": 0.02}], "in_r²SCAN": {"bader_charge_without_and_with_the_hole_e": [0.18, -0.52], "correction_for_the_hole's_images_already_included_eV": 0.0}}], "agreement_of_the_functionals": {"shifts_whose_sign_they_agree_on": 2, "shifts_whose_sign_they_disagree_on": 0, "their_mean_span": "0.12 eV, or 7% of the shifts' mean size"}, "clean_face's_top_atoms'_binding_energies_in_r²SCAN_eV": ["Si bonded to 2 Si and 4 Ti, 0.1 Å deep: 99.04", "Si bonded to 2 Si and 5 Ti, 2.2 Å deep: 99.11"], "structure": {"about": "In Å, with z along the outward normal. The atoms with lines are numbered, and the rest of the species and the slab's nearest atoms follow.", "cell_ang": [[12.547, 0.0, 0.0], [-1.763, 12.492, 0.0], [0.0, 0.0, 20.0]], "atoms": ["C1 0.00 0.00 0.00", "Si2 0.63 -0.50 -1.77", "H 0.55 0.84 0.43", "H 0.08 -0.87 0.66", "H -1.07 0.32 0.08", "Ti -1.98 0.17 -2.00", "Si 3.13 -0.60 -2.00", "Si -1.03 -2.47 -1.99", "Si 1.08 -1.60 -4.14", "Ti 1.64 -2.94 -2.05", "Ti 0.24 0.99 -4.01", "Ti 2.45 1.89 -2.03", "Si -0.28 2.55 -2.07", "Si -1.52 -1.13 -4.12", "Si 2.94 0.52 -4.14", "Si -2.81 2.62 -2.02"]}, "run_times": ["the ground state of a slab in VASP, in PBEsol and then RPBE and then r²SCAN (100 atoms): 1,941 s on 16 vCPUs (Intel Xeon).", "a core hole of a slab in VASP, in PBEsol and then RPBE and then r²SCAN, 2 runs (100 atoms): 2,486 to 2,862 s each on 16 vCPUs (AMD EPYC, Intel Xeon)."]}